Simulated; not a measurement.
{"material": "amorphous Ge₄₇S₃₂Se₂₁", "nominal_atomic_percent": {"Ge": 47.0, "S": 32.0, "Se": 21.0}, "how_its_cells_were_made": "A learned potential (a NEP) cooled 6 melts of about 100 atoms (starting temperature 1200 K) at 0.7 K/ps, under 0.3 GPa, and another, PET-MAD, annealed them. VASP, in r²SCAN+rVV10 without spin, then relaxed each glass's atoms and volume at 0 K. The melts were cooled under a load, which was chosen to bring six trial glasses near their measured densities. So fast a quench leaves more disorder than a real glass has, and the composition may really crystallise or unmix.", "cell": "Number 3 of 6. One cell's values scatter about the glass's.", "atoms_in_the_cell": {"Ge": 47, "S": 32, "Se": 21}, "structure": {"method": "A learned potential's quench, last relaxed in r²SCAN+rVV10 by our DFT code.", "cubic_cell_side_angstrom": 13.579, "positions_angstrom": {"Ge": [[1.24, 13.55, 1.51], [11.12, 9.38, 8.33], [6.55, 4.56, 11.46], [8.35, 9.32, 5.85], [1.26, 0.23, 5.89], [9.66, 3.45, 12.86], [6.96, 3.07, 5.38], [0.37, 7.51, 12.71], [2.98, 7.67, 12.74], [9.55, 5.23, 9.95], [9.01, 5.1, 5.26], [0.98, 10.07, 12.97], [11.94, 12.51, 12.2], [4.39, 1.38, 2.77], [9.9, 9.61, 11.9], [8.96, 6.96, 12.66], [3.55, 7.96, 9.35], [4.79, 4.44, 9.09], [7.69, 10.46, 12.91], [5.81, 1.07, 13.12], [0.46, 4.44, 4.89], [4.01, 2.83, 7.08], [2.04, 5.96, 1.9], [2.73, 8.1, 5.65], [5.01, 8.92, 4.29], [6.8, 13.16, 5.21], [12.17, 2.31, 2.82], [2.8, 10.23, 2.79], [7.26, 8.45, 2.08], [3.19, 10.37, 6.96], [7.32, 0.03, 10.55], [13.31, 10.59, 5.75], [7.35, 12.27, 1.26], [1.04, 7.11, 7.4], [8.79, 11.59, 4.96], [11.26, 9.81, 2.33], [12.18, 7.48, 7.18], [4.21, 11.98, 11.71], [11.19, 5.4, 8.08], [11.71, 0.18, 5.53], [13.33, 4.57, 13.52], [1.22, 4.8, 8.32], [13.3, 2.03, 12.93], [1.15, 0.23, 10.58], [9.43, 7.46, 4.6], [4.54, 12.29, 6.02], [11.74, 11.83, 8.65]], "S": [[4.93, 12.72, 0.37], [8.9, 8.96, 7.98], [5.23, 1.2, 11.01], [0.6, 2.37, 3.75], [1.8, 4.04, 0.84], [3.28, 10.0, 12.91], [7.98, 0.49, 12.84], [4.55, 7.24, 11.2], [11.41, 10.03, 13.56], [1.75, 0.88, 12.84], [7.5, 1.28, 6.57], [6.62, 0.57, 3.21], [10.19, 12.49, 6.62], [1.75, 3.3, 6.66], [13.18, 12.54, 4.33], [2.36, 5.61, 4.06], [1.26, 11.62, 7.26], [0.73, 11.23, 1.39], [1.31, 7.98, 9.49], [10.77, 5.37, 11.86], [7.29, 4.86, 6.71], [0.38, 7.38, 1.49], [12.88, 1.09, 7.1], [9.49, 7.92, 2.32], [6.77, 8.39, 13.48], [4.04, 10.11, 9.04], [8.21, 3.74, 3.66], [10.54, 1.48, 4.15], [12.45, 1.11, 11.02], [6.17, 9.32, 6.24], [6.55, 10.39, 2.85], [1.19, 9.33, 4.32]], "Se": [[8.45, 3.15, 10.4], [7.69, 6.69, 10.42], [11.82, 7.5, 4.82], [2.59, 4.13, 10.11], [6.45, 11.09, 10.93], [10.11, 11.88, 10.57], [4.7, 3.26, 4.73], [0.33, 11.39, 10.96], [7.88, 5.02, 0.18], [3.3, 12.44, 3.95], [6.3, 6.92, 3.57], [12.27, 0.59, 1.13], [11.55, 4.33, 1.81], [12.77, 4.13, 9.33], [9.81, 11.85, 2.81], [11.31, 8.3, 10.45], [4.43, 6.51, 7.7], [4.07, 6.88, 1.11], [10.77, 3.9, 6.3], [5.39, 2.88, 0.9], [3.83, 0.45, 7.6]]}}, "density": {"method": "The volume that VASP's r²SCAN+rVV10 gave after the learned potential's quench.", "known_error": "It was about 4% under the measured density in 32 chalcogenide glasses and films.", "g_per_cm3": 4.04}, "thermal_conductivity": {"method": "Calculated by the harmonic theory of Allen and Feldman, in r²SCAN+rVV10 without spin, by our plane-wave PAW DFT code. That relaxed the cell's atoms again at its volume, to 0.003 eV/Å, and found its force constants by perturbation theory, at 300 eV and Γ. They were interpolated to 4×4×4 wavevectors, with the long-ranged forces of the Born charges. A mode's diffusivity sums its couplings to the others by the heat flux, and we gave that sum's delta function a Gaussian's standard deviation of 0.51 meV, which is four spacings of the lower half of the modes. The modes have Bose–Einstein statistics, and the structure is frozen at every temperature. Anharmonicity, the long free paths of sound waves, any electrons' heat and a film's interfaces are left out.", "known_error": "It usually reads low, and it failed its check on changes. For about 35 chalcogenide glasses and films at room temperature, it gave a median of about 0.75 of the measured value, and 0.6 to 1.15 for eight in ten. Most bulk selenides read about 0.7, as did Ge₂Sb₂Te₅, the best-measured film, while one laboratory's films and two Te-rich glasses mostly read high. It followed the changes among bulk Ge–Ga–Se glasses, but among like tellurides it did worse than assuming none. Other temperatures are unchecked, and many such glasses soften or crystallise below 600 K.", "at_300_k_w_per_m_k": 0.206, "along_x_y_and_z_at_300_k_w_per_m_k": [0.207, 0.223, 0.188], "by_temperature_w_per_m_k": {"100 K": 0.173, "150 K": 0.191, "200 K": 0.199, "250 K": 0.203, "300 K": 0.206, "400 K": 0.209, "500 K": 0.21, "600 K": 0.21}}, "dielectric_response": {"method": "Perturbation theory in r²SCAN+rVV10 by our DFT code, on one shifted k-point, with the ions' part from the harmonic modes at Γ. One soft mode can dominate that part in a cell.", "known_error": "These weren't checked against measurements, and defect levels in a quenched cell's gap can inflate them. In 99 chalcogenide cells the electronic constant was a median 6% above that of a method in VASP, and the static one 9%.", "electronic_dielectric_constant": 9.34, "static_dielectric_constant": 19.6, "mean_born_charges_e": {"Ge": 2.23, "S": -2.08, "Se": -1.83}}, "run_times": ["r²SCAN+rVV10 relaxation, perturbation theory with a field and Allen–Feldman sums in our DFT code (100 atoms): 799 s on 16 vCPUs (AMD EPYC)."]}